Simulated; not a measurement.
{"formula": "La4CuAu2Sb8", "space_group": "I-42m", "property": "orbital make-up of the electronic states", "method": {"name": "r²SCAN+rVV10, with Löwdin's projections of the states", "program": "our DFT code", "known_error": "In our tests on 61 crystals, our DFT code and VASP agreed within 0.05 eV on a centre and 1 point on a share nine times in ten, but another choice of orbitals often changes a share by 10 to 60% of itself, and typically moves a centre by 0.1 eV, or by 0.3 for an early metal's d and 0.7 for a metal's p."}, "notes": ["Our DFT code projects the states on free atoms' orbitals, made orthogonal by Löwdin's method, and our own script averages over energy, so counts and shares are approximate.", "A shell's centre is the mean energy of the middle 80% of its filled states, over all its element's atoms, and its marks are the means around their 10% and 90% points. Its count includes its share of the bonds, so a formally empty shell has one too.", "Energies are from the Fermi level, and states are counted down to −12 eV, or −17 for La 5d, Sb 5s and Sb 5p. A shell may have gaps between its marks, so its centre is a mean and needn't be a level. Weight in a distant band can pull a mark far out, and the centre too.", "Densities of states are of both spins, and are converged to about 5%, except beside narrow peaks and in dips. Those at the Fermi level are averaged over about 0.1 eV, so beside a steep edge they take in its tail.", "The rest of the states lies in shells that aren't named, such as most elements' outer s, or in no orbital, as between the atoms. Most metals' empty p shells aren't projected on, so their neighbours' counts and shares take in part of that weight.", "The d shell of La is wide enough to take in part of the neighbours' states, so its weight in the filled states and at the Fermi level can be too high.", "The f shell of La is empty in the free atom, so its count is mixed in from other states, and its weight in the filled states and at the Fermi level depends much on the projection.", "These states are calculated without spin–orbit coupling, which would split Au 5d and Sb 5p."], "structure": {"cell": {"a": 6.318, "c": 20.369}, "sites": [["La", "8i", 0.2506, 0.2506, 0.1232], ["Cu", "2a", 0, 0, 0], ["Au", "4c", 0, 0.5, 0], ["Sb", "4d", 0, 0.5, 0.25], ["Sb", "4e", 0, 0, 0.2498], ["Sb", "8i", 0.2483, 0.2483, 0.923]], "relaxed_in": "r²SCAN+rVV10", "starting_structure": "a calculated one, made by putting other elements into a structure from the Materials Project or the Crystallography Open Database and relaxing it with the learned potential PET-OMat"}, "values": {"filled_shells": {"La 5d": {"electrons_per_atom": 2.2, "centre_eV": -2.59, "lower_mark_eV": null, "upper_mark_eV": -0.6}, "La 4f": {"electrons_per_atom": 0.2, "centre_eV": -1.46, "lower_mark_eV": -5.2, "upper_mark_eV": -0.2}, "Cu 3d": {"electrons_per_atom": 9.8, "centre_eV": -2.82, "lower_mark_eV": -3.4, "upper_mark_eV": -1.7}, "Au 5d": {"electrons_per_atom": 9.6, "centre_eV": -5.05, "lower_mark_eV": -5.8, "upper_mark_eV": -3.2}, "Sb 5s": {"electrons_per_atom": 1.6, "centre_eV": -9.21, "lower_mark_eV": -10.6, "upper_mark_eV": -4.8}, "Sb 5p": {"electrons_per_atom": 3.5, "centre_eV": -2.54, "lower_mark_eV": -5.6, "upper_mark_eV": -0.7}}, "states_at_the_fermi_level_per_eV_per_atom": 0.39, "mean_states_per_eV_per_atom_in_ranges_from_the_fermi_level": {"−1.5 to 0 eV": 0.6, "−0.3 to 0 eV": 0.37, "0 to 0.3 eV": 0.4, "0 to 1.5 eV": 0.27}, "shares_at_the_fermi_level_percent": {"Sb 5p": 61, "La 5d": 17, "La 4f": 8, "Sb 5s": 4, "Au 5d": 4, "Cu 3d": 2, "the rest": 5}, "states_at_the_fermi_level_per_eV_per_atom_of_its_element": {"La 5d": 0.25, "La 4f": 0.11, "Cu 3d": 0.12, "Au 5d": 0.1, "Sb 5s": 0.029, "Sb 5p": 0.44}}, "ground_state": {"method": "r²SCAN+rVV10", "program": "our DFT code", "energy_above_hull_meV_per_atom": 21, "magnetic_order": "none"}, "notes_on_the_results": {"notes": ["Part of La 5d lies far down, among the s bands, which pull its lower mark down to −8.2 eV, so that isn't given as a value.", "Within 1.5 eV of the Fermi level the density of states, per eV and atom and averaged over about 0.1 eV, is highest (1.00) at the lower end of that range. Within 1.5 eV of the Fermi level it is lowest (0.14) at +0.55 eV."]}, "run_times": {"this_property": ["Our DFT code, r²SCAN+rVV10 single point with density of states (15 atoms, 6×6×6 k-mesh, 11×11×11 k-mesh for the density of states): 1.9 min on 16 vCPUs (AMD EPYC)."]}}